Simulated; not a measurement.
{"material": "amorphous Lu₀.₉Ti₀.₁O₁.₅₅ on GaN", "family": "amorphous insulators on GaN and silicon carbide", "design": {"channel": "GaN", "host": "Lu", "guest": "Ti", "share": 0.1, "nitrogen": 0}, "what": "band alignment of amorphous Lu₀.₉Ti₀.₁O₁.₅₅ on GaN(0001)", "method": "The line-up is the mean of 10 stacks in r²SCAN, and the insulator's edges are the median of 6 vibrating cells in dielectric-dependent PBE0. All were quenched with the learned potential PET-MAD. The channel's edges are HSE06's, with spin–orbit coupling. The code is our DFT code, but for the channel's lattice and spin–orbit shift and the permittivity, which are VASP's. The interfaces are abrupt, with no interlayer. A stack has a gap if r²SCAN gives it over 0.3 eV at its one k-point. The others are averaged in, and the barriers are unsound if they are the majority. The optical permittivity is from r²SCAN in VASP.", "check_against_measurements": {"summary": "Barriers for holes were compared with 18 photoemission values from three groups, mostly of simple oxides on GaN. A change of insulator within one group's values was 0.63 eV off, against 1.03 eV for predicting no change, but among the metal oxides alone it was hardly better than predicting no change. Barriers for electrons failed the same check (1.6 eV off, no better than no change), and oxynitrides, the interface's own dipole and the other properties are unchecked.", "properties": {"barrier for holes": {"bar": "missed, with an error in a change of 0.63 eV, where 0.5 was allowed and predicting no change gives 1.03", "least_change_taken_as_resolved": "0.65 eV"}}, "failed": {"barrier for electrons": "an error in a change of 1.63 eV, against a bar of 0.50 and 1.60 for predicting no change"}}, "known_limit": "Against 12 measured cases on GaN and SiC, ten of this method's conduction edges were within about 0.8 eV, as often high as low. MgO's was about 3 eV too low, and that of an oxide of Al and Ti 1.5 eV too high. So a change in the barrier for electrons between insulators was no better than predicting none.", "caveats": ["By our own rule, a cell is partly crystallised if its cations' strongest Bragg peak is over half a perfect crystal's. Glassy ones have 0.15 to 0.4 of it, and some lie between.", "The hybrid's gaps of these glasses can miss those of real films by about 2 eV either way. Silica's is 9.9 eV against a measured 8.9 (Afanas'ev and Stesmans, 2000), and MgO's barriers on GaN are 2.3 eV for holes and 0.1 for electrons, against a measured 1.2 and 2.8 (Supardan and colleagues, 2019)."], "percent_of_stacks_with_a_gap": 100.0, "channel_gap_ev": 3.154, "values": {"electron_barrier_ev": 1.41, "hole_barrier_ev": 1.101, "insulator_gap_ev": 5.665, "density_g_cm3": 8.703, "optical_permittivity": 3.783}, "standard_errors_of_sampling": {"electron_barrier_ev": 0.111, "hole_barrier_ev": 0.109, "insulator_gap_ev": 0.056, "density_g_cm3": 0.084, "optical_permittivity": 0.027}, "partly_crystallised_but_counted_with_the_rest": {"stacks": "0 of 10", "cells_of_the_glass": "0 of 6"}, "definitions": "The barrier for holes is the channel's valence edge less the insulator's, and that for electrons is the insulator's conduction edge less the channel's. By our own rule, the glass's valence edge passes over one filled level for every 20 anions, which in oxides usually puts it 0.2 to 0.7 eV under the highest, and with nitrogen can put it further. Its conduction edge passes over up to as many empty levels that are spread over fewer than ten atoms.", "run_times": ["r²SCAN and HSE06 on the channel's crystal in our DFT code (4 atoms): 11 s on 16 vCPUs (Intel Xeon).", "melt, quench and vibrations of the glass with PET-MAD, 6 runs (102 atoms): 1,221 to 1,552 s each on 4 vCPUs (AMD EPYC, Intel Xeon).", "r²SCAN relaxation of the glass in our DFT code, 6 runs (102 atoms): 172 to 1,055 s each on 16 vCPUs (AMD EPYC, Intel Xeon).", "levels of the glass in our DFT code, once with HSE06 and twice with dielectric-dependent PBE0, 6 runs (102 atoms): 502 to 1,461 s each on 16 vCPUs (AMD EPYC, Intel Xeon).", "melt and quench of the insulator on the channel with PET-MAD, 10 runs (279 atoms): 645 to 2,019 s each on 16 vCPUs (AMD EPYC, Intel Xeon).", "r²SCAN relaxation of the stack in our DFT code, 10 runs (369 atoms): 510 to 1,086 s each on 16 vCPUs (AMD EPYC, Intel Xeon)."]}